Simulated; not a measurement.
{"formula": "YTiIrO6", "space_group": "C2/c", "property": "band gap and magnetic moments under pressure", "method": {"name": "r²SCAN, from cells of slightly less and more volume with the shape and atoms relaxed, at 0 K", "program": "dft", "known_error": "In our tests of r²SCAN on nine mostly stiff crystals without moments, the gap's dE/d ln V was on average 1.0 eV from the measured one and its dE/dP 7 meV per GPa, though a soft crystal's error per GPa can be many times that, and those tests say nothing of a magnet's slopes."}, "notes": ["The slopes leave out spin–orbit coupling, which can change them.", "The remaining notes are on the crystal's structure and ground state.", "The magnetic orders were compared without spin–orbit coupling, which is strong on Ir, and can change which is lowest.", "r²SCAN can choose the wrong magnetic order, or give one to a crystal that really has none."], "caution": "Some of these results are doubtful; see the notes after them.", "structure": {"cell": {"a": 5.071, "b": 8.853, "c": 9.848, "beta": 91.01}, "sites": [["Y", "4a", 0, 0, 0], ["Ti", "4e", 0, 0.3454, 0.25], ["Ir", "4e", 0, 0.6651, 0.25], ["O", "8f", 0.1398, 0.4994, 0.1351], ["O", "8f", 0.1779, 0.1758, 0.6425], ["O", "8f", 0.1813, 0.1772, 0.1437]], "relaxed_in": "r²SCAN", "starting_structure": "a calculated one from the Alexandria database"}, "values": {"gap_slope_with_pressure_meV_per_GPa": -6.0, "gap_slope_with_log_volume_eV": 0.97, "least_direct_gap_slope_with_log_volume_eV": 0.84, "log_moment_slope_with_log_volume": 0.2, "hydrostatic_bulk_modulus_GPa": 162}, "ground_state": {"method": "r²SCAN", "program": "dft", "energy_above_hull_meV_per_atom": 64, "band_gap_eV": 0.42, "band_gap_with_spin_orbit_eV": 0.36, "magnetic_order": "antiferromagnetic"}, "notes_on_the_results": {"notes": ["With 2% less and more volume (steps of 0.02 in ln V), and the shape and atoms relaxed, in the same magnetic order, the pressure changes by +3.38 and −3.11 GPa, which is a bulk modulus of 162 GPa. Each 1% of volume changes a by 0.20%, b by 0.26% and c by 0.53%, and the angles too.", "The r²SCAN gap changes by −18 meV when squeezed and by +20 meV when stretched, so dE/d ln V is 0.97 eV and dE/dP is −6.0 meV per GPa.", "The least direct gap changes by −15 meV when squeezed and by +18 meV when stretched, so its dE/d ln V is 0.84 eV and its dE/dP is −5.2 meV per GPa.", "The integral of the spin density's size, which is 0.23 μB per atom, changes by −0.42% when squeezed and by +0.38% when stretched, so d ln m/d ln V is 0.20.", "A slope of under 1 eV in the volume is within the method's error, so even its sign is unsure.", "The remaining notes are on the crystal's structure and ground state.", "The crystal's relaxation began in space group P-31c with 18 atoms in the primitive cell, and didn't keep that symmetry.", "Without a U, the gap in r²SCAN of a compound with moments on an open d shell can be several times too narrow.", "By the formula's charges, its Ir has four 5d electrons, and in an octahedron spin–orbit coupling usually leaves such an ion with no moment (J = 0). So the real crystal may well have no moments on Ir, and no order of them. In our tests K₂OsBr₆ and Ba₂YIrO₆ kept their moments even with the coupling, though both are really non-magnetic (Warzanowski et al., doi:10.1103/PhysRevB.108.125120, 2023; and Hammerath et al., arXiv:1707.06027, 2017)."]}, "run_times": {"this_property": ["r²SCAN relaxation in a fixed cell, 9 runs (36 atoms, 112 k-points, spin-polarised): from 96 s (1 step) to 7.3 min (9 steps) on 16 vCPUs (AMD EPYC), summing to 50 min.", "r²SCAN single point, 2 runs (18 atoms, 192 k-points, spin-polarised): 33 to 36 s each on 16 vCPUs (AMD EPYC).", "r²SCAN single point with band energies, 3 runs (18 atoms, spin-polarised): from 41 s (180 k-points, bands at 58 k-points) to 49 s (192 k-points, bands at 55 k-points) on 16 vCPUs (AMD EPYC), summing to 2.3 min.", "Together these used 14 vCPU-hours."]}}